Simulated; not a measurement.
{"series": "A molecule breaks one of a surface atom's bonds (the etchant: H₂O; the proton's relay: none; the surface: β-Si₃N₄(0001) with 6.0 NH₂ and 6.0 NH per nm²; the site: 1; the atom's end groups at first: F; the reacting element: Hf; the kind of bond: one to the solid; the earlier steps' gas: HF)", "what_changes": "the number of earlier steps on that atom", "about": "These values are gathered from the members' own records, and the series may have further members that aren't given here. A pair of members is compared in the methods that have both. The methods disagree on it if two put it in opposite orders, each by more than any stated margin, and it's otherwise too close to tell if one is within that margin. Signs are counted likewise. A percentage is null where the mean size is within the margin. Agreement between methods doesn't show that they're right.", "quantities": [{"quantity": "the barrier from the lowest earlier minimum on the surface to the saddle, in eV", "methods_and_checks": [{"for": ["0, (*N)₂(*NH)HfF, bond to *NH (a back bond)", "2, (*N)HfF₃, bond to *N (a back bond)"], "about": "Plane-wave PAW DFT on slabs in VASP 6.6.1, with no zero-point terms. A learned potential proposed the structures, r²SCAN+rVV10 converged them, and any other method is a single point on those. Where 17 saddles from the same search were set against experiments, mostly for small molecules on silicon and metals, r²SCAN+rVV10's energy from the gas was off by 0.38 eV on average (70% of their mean size), and too low in 16. Against seven measured activation energies of eliminations from silanes, halodisilanes and germanes in the gas, r²SCAN+rVV10 with zero-point terms was off by 0.18 eV on average (8%), and missed our mark on the changes between like reactions (0.28 eV off, or about 100% of their mean size). On those molecules ωB97M-V (7%) and CCSD(T) (5%) met our marks. The highest step of one atom's removal didn't predict the measured activation energies of eight whole etches of Si and SiO₂, and missed our mark. Three of those, all by halogens or their atoms, had a stage for which no path to a stable product was found, and the other five were off by 0.8 eV on average (about 80%). These checks, and any counts of repeated searches, are from calculations in our DFT code, another code. The quickest 26 of 28 steps that were searched afresh in both codes had the same sort of outcome, though in one a search found only a part of the path. Their r²SCAN+rVV10 barriers and other energies differed by a mean 0.018 eV (under 2%), and by at most 0.05 eV but for two reaction energies (0.13 and 0.28 eV), whose searches probably found different products. The other 2 weren't compared. RPBE has no dispersion term, so can put a state that dispersion binds, as it does a large adsorbed molecule, far too high. The methods' agreement is therefore also counted without it. A value “on a cluster” is a hybrid's on the slab, corrected to the named method on a cluster that is cut from it, and so isn't independent of that hybrid's."}, {"for": ["1, (*N)₂HfF₂, bond to *N (a back bond)"], "about": "Plane-wave PAW DFT on slabs in VASP 6.6.1, with no zero-point terms. A learned potential proposed the structures, r²SCAN+rVV10 converged them, and any other method is a single point on those. Where 17 saddles from the same search were set against experiments, mostly for small molecules on silicon and metals, r²SCAN+rVV10's energy from the gas was off by 0.38 eV on average (70% of their mean size), and too low in 16. Against seven measured activation energies of eliminations from silanes, halodisilanes and germanes in the gas, r²SCAN+rVV10 with zero-point terms was off by 0.18 eV on average (8%), and missed our mark on the changes between like reactions (0.28 eV off, or about 100% of their mean size). On those molecules ωB97M-V (7%) and CCSD(T) (5%) met our marks. The highest step of one atom's removal didn't predict the measured activation energies of eight whole etches of Si and SiO₂, and missed our mark. Three of those, all by halogens or their atoms, had a stage for which no path to a stable product was found, and the other five were off by 0.8 eV on average (about 80%). These checks, and any counts of repeated searches, are from calculations in our DFT code, another code. The quickest 26 of 28 steps that were searched afresh in both codes had the same sort of outcome, though in one a search found only a part of the path. Their r²SCAN+rVV10 barriers and other energies differed by a mean 0.018 eV (under 2%), and by at most 0.05 eV but for two reaction energies (0.13 and 0.28 eV), whose searches probably found different products. The other 2 weren't compared. RPBE has no dispersion term, so can put a state that dispersion binds, as it does a large adsorbed molecule, far too high. The methods' agreement is therefore also counted without it."}], "members": [{"member": "0, (*N)₂(*NH)HfF, bond to *NH (a back bond)", "note": "Its own record lists a doubt. The bond may stay as a dative one, so this is an addition across it.", "r²SCAN+rVV10": 0.47, "HSE06-D3(BJ)": 0.5, "rev-vdW-DF2": 0.47, "RPBE": 0.5, "ωB97M-V on a cluster": 0.59}, {"member": "1, (*N)₂HfF₂, bond to *N (a back bond)", "note": "Its own record lists a doubt.", "r²SCAN+rVV10": 1.25, "HSE06-D3(BJ)": 1.32, "rev-vdW-DF2": 1.28, "RPBE": 1.77}, {"member": "2, (*N)HfF₃, bond to *N (a back bond)", "note": "Its own record lists a doubt.", "r²SCAN+rVV10": 0.64, "HSE06-D3(BJ)": 0.62, "rev-vdW-DF2": 0.59, "RPBE": 0.76, "ωB97M-V on a cluster": 0.73}], "agreement": {"margin": 0.03, "all methods but RPBE and ωB97M-V on a cluster": {"on_each_member's_sign": {"agree": 3, "disagree": 0}, "on_each_pair's_order": {"agree": 3, "disagree": 0}}, "all methods": {"on_each_member's_sign": {"agree": 3, "disagree": 0}, "on_each_pair's_order": {"agree": 3, "disagree": 0}}, "HSE06-D3(BJ) against r²SCAN+rVV10": {"on_each_member's_sign": {"agree": 3, "disagree": 0}, "on_each_pair's_order": {"agree": 3, "disagree": 0}, "mean_difference": 0.0267, "mean_absolute_difference_as_percent_of_the_mean_size": 5.1, "mean_absolute_difference_in_changes_between_members_as_percent_of_their_mean_size": 11.5}, "rev-vdW-DF2 against r²SCAN+rVV10": {"on_each_member's_sign": {"agree": 3, "disagree": 0}, "on_each_pair's_order": {"agree": 3, "disagree": 0}, "mean_difference": -0.00667, "mean_absolute_difference_as_percent_of_the_mean_size": 3.4, "mean_absolute_difference_in_changes_between_members_as_percent_of_their_mean_size": 10.3}, "RPBE against r²SCAN+rVV10": {"on_each_member's_sign": {"agree": 3, "disagree": 0}, "on_each_pair's_order": {"agree": 3, "disagree": 0}, "mean_difference": 0.223, "mean_absolute_difference_as_percent_of_the_mean_size": 28.4, "mean_absolute_difference_in_changes_between_members_as_percent_of_their_mean_size": 62.8}, "ωB97M-V on a cluster against r²SCAN+rVV10": {"on_each_member's_sign": {"agree": 2, "disagree": 0}, "on_each_pair's_order": {"agree": 1, "disagree": 0}, "mean_difference": 0.105, "mean_absolute_difference_as_percent_of_the_mean_size": 18.9, "mean_absolute_difference_in_changes_between_members_as_percent_of_their_mean_size": 17.6}}}, {"quantity": "the largest rise on the whole way from the reactants to the products, any desorption included, in eV", "methods_and_checks": [{"for": ["0, (*N)₂(*NH)HfF, bond to *NH (a back bond)", "2, (*N)HfF₃, bond to *N (a back bond)"], "about": "Plane-wave PAW DFT on slabs in VASP 6.6.1, with no zero-point terms. A learned potential proposed the structures, r²SCAN+rVV10 converged them, and any other method is a single point on those. Where 17 saddles from the same search were set against experiments, mostly for small molecules on silicon and metals, r²SCAN+rVV10's energy from the gas was off by 0.38 eV on average (70% of their mean size), and too low in 16. Against seven measured activation energies of eliminations from silanes, halodisilanes and germanes in the gas, r²SCAN+rVV10 with zero-point terms was off by 0.18 eV on average (8%), and missed our mark on the changes between like reactions (0.28 eV off, or about 100% of their mean size). On those molecules ωB97M-V (7%) and CCSD(T) (5%) met our marks. The highest step of one atom's removal didn't predict the measured activation energies of eight whole etches of Si and SiO₂, and missed our mark. Three of those, all by halogens or their atoms, had a stage for which no path to a stable product was found, and the other five were off by 0.8 eV on average (about 80%). These checks, and any counts of repeated searches, are from calculations in our DFT code, another code. The quickest 26 of 28 steps that were searched afresh in both codes had the same sort of outcome, though in one a search found only a part of the path. Their r²SCAN+rVV10 barriers and other energies differed by a mean 0.018 eV (under 2%), and by at most 0.05 eV but for two reaction energies (0.13 and 0.28 eV), whose searches probably found different products. The other 2 weren't compared. RPBE has no dispersion term, so can put a state that dispersion binds, as it does a large adsorbed molecule, far too high. The methods' agreement is therefore also counted without it. A value “on a cluster” is a hybrid's on the slab, corrected to the named method on a cluster that is cut from it, and so isn't independent of that hybrid's."}, {"for": ["1, (*N)₂HfF₂, bond to *N (a back bond)"], "about": "Plane-wave PAW DFT on slabs in VASP 6.6.1, with no zero-point terms. A learned potential proposed the structures, r²SCAN+rVV10 converged them, and any other method is a single point on those. Where 17 saddles from the same search were set against experiments, mostly for small molecules on silicon and metals, r²SCAN+rVV10's energy from the gas was off by 0.38 eV on average (70% of their mean size), and too low in 16. Against seven measured activation energies of eliminations from silanes, halodisilanes and germanes in the gas, r²SCAN+rVV10 with zero-point terms was off by 0.18 eV on average (8%), and missed our mark on the changes between like reactions (0.28 eV off, or about 100% of their mean size). On those molecules ωB97M-V (7%) and CCSD(T) (5%) met our marks. The highest step of one atom's removal didn't predict the measured activation energies of eight whole etches of Si and SiO₂, and missed our mark. Three of those, all by halogens or their atoms, had a stage for which no path to a stable product was found, and the other five were off by 0.8 eV on average (about 80%). These checks, and any counts of repeated searches, are from calculations in our DFT code, another code. The quickest 26 of 28 steps that were searched afresh in both codes had the same sort of outcome, though in one a search found only a part of the path. Their r²SCAN+rVV10 barriers and other energies differed by a mean 0.018 eV (under 2%), and by at most 0.05 eV but for two reaction energies (0.13 and 0.28 eV), whose searches probably found different products. The other 2 weren't compared. RPBE has no dispersion term, so can put a state that dispersion binds, as it does a large adsorbed molecule, far too high. The methods' agreement is therefore also counted without it."}], "members": [{"member": "0, (*N)₂(*NH)HfF, bond to *NH (a back bond)", "note": "Its own record lists a doubt. The bond may stay as a dative one, so this is an addition across it.", "r²SCAN+rVV10": 0.47, "HSE06-D3(BJ)": 0.5, "rev-vdW-DF2": 0.47, "RPBE": 0.5, "ωB97M-V on a cluster": 0.59}, {"member": "1, (*N)₂HfF₂, bond to *N (a back bond)", "note": "Its own record lists a doubt.", "r²SCAN+rVV10": 1.25, "HSE06-D3(BJ)": 1.32, "rev-vdW-DF2": 1.28, "RPBE": 1.77}, {"member": "2, (*N)HfF₃, bond to *N (a back bond)", "note": "Its own record lists a doubt.", "r²SCAN+rVV10": 1.98, "HSE06-D3(BJ)": 1.86, "rev-vdW-DF2": 1.59, "RPBE": 0.76, "ωB97M-V on a cluster": 1.99}], "agreement": {"margin": 0.03, "all methods but RPBE and ωB97M-V on a cluster": {"on_each_member's_sign": {"agree": 3, "disagree": 0}, "on_each_pair's_order": {"agree": 3, "disagree": 0}}, "all methods": {"on_each_member's_sign": {"agree": 3, "disagree": 0}, "on_each_pair's_order": {"agree": 2, "disagree": 1}}, "HSE06-D3(BJ) against r²SCAN+rVV10": {"on_each_member's_sign": {"agree": 3, "disagree": 0}, "on_each_pair's_order": {"agree": 3, "disagree": 0}, "mean_difference": -0.00667, "mean_absolute_difference_as_percent_of_the_mean_size": 5.9, "mean_absolute_difference_in_changes_between_members_as_percent_of_their_mean_size": 12.6}, "rev-vdW-DF2 against r²SCAN+rVV10": {"on_each_member's_sign": {"agree": 3, "disagree": 0}, "on_each_pair's_order": {"agree": 3, "disagree": 0}, "mean_difference": -0.12, "mean_absolute_difference_as_percent_of_the_mean_size": 11.4, "mean_absolute_difference_in_changes_between_members_as_percent_of_their_mean_size": 27.8}, "RPBE against r²SCAN+rVV10": {"on_each_member's_sign": {"agree": 3, "disagree": 0}, "on_each_pair's_order": {"agree": 2, "disagree": 1}, "mean_difference": -0.223, "mean_absolute_difference_as_percent_of_the_mean_size": 47.8, "mean_absolute_difference_in_changes_between_members_as_percent_of_their_mean_size": 115.2}, "ωB97M-V on a cluster against r²SCAN+rVV10": {"on_each_member's_sign": {"agree": 2, "disagree": 0}, "on_each_pair's_order": {"agree": 1, "disagree": 0}, "mean_difference": 0.065, "mean_absolute_difference_as_percent_of_the_mean_size": 5.3, "mean_absolute_difference_in_changes_between_members_as_percent_of_their_mean_size": 7.3}}}, {"quantity": "the saddle's energy from the gas, in eV", "methods_and_checks": [{"for": ["0, (*N)₂(*NH)HfF, bond to *NH (a back bond)", "2, (*N)HfF₃, bond to *N (a back bond)"], "about": "Plane-wave PAW DFT on slabs in VASP 6.6.1, with no zero-point terms. A learned potential proposed the structures, r²SCAN+rVV10 converged them, and any other method is a single point on those. Where 17 saddles from the same search were set against experiments, mostly for small molecules on silicon and metals, r²SCAN+rVV10's energy from the gas was off by 0.38 eV on average (70% of their mean size), and too low in 16. Against seven measured activation energies of eliminations from silanes, halodisilanes and germanes in the gas, r²SCAN+rVV10 with zero-point terms was off by 0.18 eV on average (8%), and missed our mark on the changes between like reactions (0.28 eV off, or about 100% of their mean size). On those molecules ωB97M-V (7%) and CCSD(T) (5%) met our marks. The highest step of one atom's removal didn't predict the measured activation energies of eight whole etches of Si and SiO₂, and missed our mark. Three of those, all by halogens or their atoms, had a stage for which no path to a stable product was found, and the other five were off by 0.8 eV on average (about 80%). These checks, and any counts of repeated searches, are from calculations in our DFT code, another code. The quickest 26 of 28 steps that were searched afresh in both codes had the same sort of outcome, though in one a search found only a part of the path. Their r²SCAN+rVV10 barriers and other energies differed by a mean 0.018 eV (under 2%), and by at most 0.05 eV but for two reaction energies (0.13 and 0.28 eV), whose searches probably found different products. The other 2 weren't compared. RPBE has no dispersion term, so can put a state that dispersion binds, as it does a large adsorbed molecule, far too high. The methods' agreement is therefore also counted without it. A value “on a cluster” is a hybrid's on the slab, corrected to the named method on a cluster that is cut from it, and so isn't independent of that hybrid's."}, {"for": ["1, (*N)₂HfF₂, bond to *N (a back bond)"], "about": "Plane-wave PAW DFT on slabs in VASP 6.6.1, with no zero-point terms. A learned potential proposed the structures, r²SCAN+rVV10 converged them, and any other method is a single point on those. Where 17 saddles from the same search were set against experiments, mostly for small molecules on silicon and metals, r²SCAN+rVV10's energy from the gas was off by 0.38 eV on average (70% of their mean size), and too low in 16. Against seven measured activation energies of eliminations from silanes, halodisilanes and germanes in the gas, r²SCAN+rVV10 with zero-point terms was off by 0.18 eV on average (8%), and missed our mark on the changes between like reactions (0.28 eV off, or about 100% of their mean size). On those molecules ωB97M-V (7%) and CCSD(T) (5%) met our marks. The highest step of one atom's removal didn't predict the measured activation energies of eight whole etches of Si and SiO₂, and missed our mark. Three of those, all by halogens or their atoms, had a stage for which no path to a stable product was found, and the other five were off by 0.8 eV on average (about 80%). These checks, and any counts of repeated searches, are from calculations in our DFT code, another code. The quickest 26 of 28 steps that were searched afresh in both codes had the same sort of outcome, though in one a search found only a part of the path. Their r²SCAN+rVV10 barriers and other energies differed by a mean 0.018 eV (under 2%), and by at most 0.05 eV but for two reaction energies (0.13 and 0.28 eV), whose searches probably found different products. The other 2 weren't compared. RPBE has no dispersion term, so can put a state that dispersion binds, as it does a large adsorbed molecule, far too high. The methods' agreement is therefore also counted without it."}], "members": [{"member": "0, (*N)₂(*NH)HfF, bond to *NH (a back bond)", "note": "Its own record lists a doubt. The bond may stay as a dative one, so this is an addition across it.", "r²SCAN+rVV10": -0.35, "HSE06-D3(BJ)": -0.17, "rev-vdW-DF2": -0.19, "RPBE": 0.49, "ωB97M-V on a cluster": -0.15}, {"member": "1, (*N)₂HfF₂, bond to *N (a back bond)", "note": "Its own record lists a doubt.", "r²SCAN+rVV10": 0.57, "HSE06-D3(BJ)": 0.72, "rev-vdW-DF2": 0.71, "RPBE": 1.56}, {"member": "2, (*N)HfF₃, bond to *N (a back bond)", "note": "Its own record lists a doubt.", "r²SCAN+rVV10": 0.06, "HSE06-D3(BJ)": 0.22, "rev-vdW-DF2": 0.15, "RPBE": 0.75, "ωB97M-V on a cluster": 0.27}], "agreement": {"margin": 0.03, "all methods but RPBE and ωB97M-V on a cluster": {"on_each_member's_sign": {"agree": 3, "disagree": 0}, "on_each_pair's_order": {"agree": 3, "disagree": 0}}, "all methods": {"on_each_member's_sign": {"agree": 2, "disagree": 1}, "on_each_pair's_order": {"agree": 3, "disagree": 0}}, "HSE06-D3(BJ) against r²SCAN+rVV10": {"on_each_member's_sign": {"agree": 3, "disagree": 0}, "on_each_pair's_order": {"agree": 3, "disagree": 0}, "mean_difference": 0.163, "mean_absolute_difference_as_percent_of_the_mean_size": 50.0, "mean_absolute_difference_in_changes_between_members_as_percent_of_their_mean_size": 3.3}, "rev-vdW-DF2 against r²SCAN+rVV10": {"on_each_member's_sign": {"agree": 3, "disagree": 0}, "on_each_pair's_order": {"agree": 3, "disagree": 0}, "mean_difference": 0.13, "mean_absolute_difference_as_percent_of_the_mean_size": 39.8, "mean_absolute_difference_in_changes_between_members_as_percent_of_their_mean_size": 7.6}, "RPBE against r²SCAN+rVV10": {"on_each_member's_sign": {"agree": 2, "disagree": 1}, "on_each_pair's_order": {"agree": 3, "disagree": 0}, "mean_difference": 0.84, "mean_absolute_difference_as_percent_of_the_mean_size": 257.1, "mean_absolute_difference_in_changes_between_members_as_percent_of_their_mean_size": 32.6}, "ωB97M-V on a cluster against r²SCAN+rVV10": {"on_each_member's_sign": {"agree": 2, "disagree": 0}, "on_each_pair's_order": {"agree": 1, "disagree": 0}, "mean_difference": 0.205, "mean_absolute_difference_as_percent_of_the_mean_size": 100.0, "mean_absolute_difference_in_changes_between_members_as_percent_of_their_mean_size": 2.4}}}, {"quantity": "the adsorption energy, in eV", "methods_and_checks": [{"for": ["0, (*N)₂(*NH)HfF, bond to *NH (a back bond)", "2, (*N)HfF₃, bond to *N (a back bond)"], "about": "Plane-wave PAW DFT on slabs in VASP 6.6.1, with no zero-point terms. A learned potential proposed the structures, r²SCAN+rVV10 converged them, and any other method is a single point on those. Where 17 saddles from the same search were set against experiments, mostly for small molecules on silicon and metals, r²SCAN+rVV10's energy from the gas was off by 0.38 eV on average (70% of their mean size), and too low in 16. Against seven measured activation energies of eliminations from silanes, halodisilanes and germanes in the gas, r²SCAN+rVV10 with zero-point terms was off by 0.18 eV on average (8%), and missed our mark on the changes between like reactions (0.28 eV off, or about 100% of their mean size). On those molecules ωB97M-V (7%) and CCSD(T) (5%) met our marks. The highest step of one atom's removal didn't predict the measured activation energies of eight whole etches of Si and SiO₂, and missed our mark. Three of those, all by halogens or their atoms, had a stage for which no path to a stable product was found, and the other five were off by 0.8 eV on average (about 80%). These checks, and any counts of repeated searches, are from calculations in our DFT code, another code. The quickest 26 of 28 steps that were searched afresh in both codes had the same sort of outcome, though in one a search found only a part of the path. Their r²SCAN+rVV10 barriers and other energies differed by a mean 0.018 eV (under 2%), and by at most 0.05 eV but for two reaction energies (0.13 and 0.28 eV), whose searches probably found different products. The other 2 weren't compared. RPBE has no dispersion term, so can put a state that dispersion binds, as it does a large adsorbed molecule, far too high. The methods' agreement is therefore also counted without it. A value “on a cluster” is a hybrid's on the slab, corrected to the named method on a cluster that is cut from it, and so isn't independent of that hybrid's."}, {"for": ["1, (*N)₂HfF₂, bond to *N (a back bond)"], "about": "Plane-wave PAW DFT on slabs in VASP 6.6.1, with no zero-point terms. A learned potential proposed the structures, r²SCAN+rVV10 converged them, and any other method is a single point on those. Where 17 saddles from the same search were set against experiments, mostly for small molecules on silicon and metals, r²SCAN+rVV10's energy from the gas was off by 0.38 eV on average (70% of their mean size), and too low in 16. Against seven measured activation energies of eliminations from silanes, halodisilanes and germanes in the gas, r²SCAN+rVV10 with zero-point terms was off by 0.18 eV on average (8%), and missed our mark on the changes between like reactions (0.28 eV off, or about 100% of their mean size). On those molecules ωB97M-V (7%) and CCSD(T) (5%) met our marks. The highest step of one atom's removal didn't predict the measured activation energies of eight whole etches of Si and SiO₂, and missed our mark. Three of those, all by halogens or their atoms, had a stage for which no path to a stable product was found, and the other five were off by 0.8 eV on average (about 80%). These checks, and any counts of repeated searches, are from calculations in our DFT code, another code. The quickest 26 of 28 steps that were searched afresh in both codes had the same sort of outcome, though in one a search found only a part of the path. Their r²SCAN+rVV10 barriers and other energies differed by a mean 0.018 eV (under 2%), and by at most 0.05 eV but for two reaction energies (0.13 and 0.28 eV), whose searches probably found different products. The other 2 weren't compared. RPBE has no dispersion term, so can put a state that dispersion binds, as it does a large adsorbed molecule, far too high. The methods' agreement is therefore also counted without it."}], "members": [{"member": "0, (*N)₂(*NH)HfF, bond to *NH (a back bond)", "note": "Its own record lists a doubt. The bond may stay as a dative one, so this is an addition across it.", "r²SCAN+rVV10": -0.82, "HSE06-D3(BJ)": -0.67, "rev-vdW-DF2": -0.66, "RPBE": -0.01, "ωB97M-V on a cluster": -0.74}, {"member": "1, (*N)₂HfF₂, bond to *N (a back bond)", "note": "Its own record lists a doubt.", "r²SCAN+rVV10": -0.68, "HSE06-D3(BJ)": -0.6, "rev-vdW-DF2": -0.58, "RPBE": -0.21}, {"member": "2, (*N)HfF₃, bond to *N (a back bond)", "note": "Its own record lists a doubt.", "r²SCAN+rVV10": -0.57, "HSE06-D3(BJ)": -0.4, "rev-vdW-DF2": -0.44, "RPBE": -0.01, "ωB97M-V on a cluster": -0.47}], "agreement": {"margin": 0.03, "all methods but RPBE and ωB97M-V on a cluster": {"on_each_member's_sign": {"agree": 3, "disagree": 0}, "on_each_pair's_order": {"agree": 3, "disagree": 0}}, "all methods": {"on_each_member's_sign": {"agree": 1, "disagree": 0, "too_close_to_tell": 2}, "on_each_pair's_order": {"agree": 1, "disagree": 1, "too_close_to_tell": 1}}, "HSE06-D3(BJ) against r²SCAN+rVV10": {"on_each_member's_sign": {"agree": 3, "disagree": 0}, "on_each_pair's_order": {"agree": 3, "disagree": 0}, "mean_difference": 0.133, "mean_absolute_difference_as_percent_of_the_mean_size": 19.3, "mean_absolute_difference_in_changes_between_members_as_percent_of_their_mean_size": 36.0}, "rev-vdW-DF2 against r²SCAN+rVV10": {"on_each_member's_sign": {"agree": 3, "disagree": 0}, "on_each_pair's_order": {"agree": 3, "disagree": 0}, "mean_difference": 0.13, "mean_absolute_difference_as_percent_of_the_mean_size": 18.8, "mean_absolute_difference_in_changes_between_members_as_percent_of_their_mean_size": 24.0}, "RPBE against r²SCAN+rVV10": {"on_each_member's_sign": {"agree": 1, "disagree": 0, "too_close_to_tell": 2}, "on_each_pair's_order": {"agree": 1, "disagree": 1, "too_close_to_tell": 1}, "mean_difference": 0.613, "mean_absolute_difference_as_percent_of_the_mean_size": 88.9, "mean_absolute_difference_in_changes_between_members_as_percent_of_their_mean_size": 136.0}, "ωB97M-V on a cluster against r²SCAN+rVV10": {"on_each_member's_sign": {"agree": 2, "disagree": 0}, "on_each_pair's_order": {"agree": 1, "disagree": 0}, "mean_difference": 0.09, "mean_absolute_difference_as_percent_of_the_mean_size": 12.9, "mean_absolute_difference_in_changes_between_members_as_percent_of_their_mean_size": 8.0}}}, {"quantity": "the reaction energy, in eV", "methods_and_checks": [{"for": ["0, (*N)₂(*NH)HfF, bond to *NH (a back bond)", "2, (*N)HfF₃, bond to *N (a back bond)"], "about": "Plane-wave PAW DFT on slabs in VASP 6.6.1, with no zero-point terms. A learned potential proposed the structures, r²SCAN+rVV10 converged them, and any other method is a single point on those. Where 17 saddles from the same search were set against experiments, mostly for small molecules on silicon and metals, r²SCAN+rVV10's energy from the gas was off by 0.38 eV on average (70% of their mean size), and too low in 16. Against seven measured activation energies of eliminations from silanes, halodisilanes and germanes in the gas, r²SCAN+rVV10 with zero-point terms was off by 0.18 eV on average (8%), and missed our mark on the changes between like reactions (0.28 eV off, or about 100% of their mean size). On those molecules ωB97M-V (7%) and CCSD(T) (5%) met our marks. The highest step of one atom's removal didn't predict the measured activation energies of eight whole etches of Si and SiO₂, and missed our mark. Three of those, all by halogens or their atoms, had a stage for which no path to a stable product was found, and the other five were off by 0.8 eV on average (about 80%). These checks, and any counts of repeated searches, are from calculations in our DFT code, another code. The quickest 26 of 28 steps that were searched afresh in both codes had the same sort of outcome, though in one a search found only a part of the path. Their r²SCAN+rVV10 barriers and other energies differed by a mean 0.018 eV (under 2%), and by at most 0.05 eV but for two reaction energies (0.13 and 0.28 eV), whose searches probably found different products. The other 2 weren't compared. RPBE has no dispersion term, so can put a state that dispersion binds, as it does a large adsorbed molecule, far too high. The methods' agreement is therefore also counted without it. A value “on a cluster” is a hybrid's on the slab, corrected to the named method on a cluster that is cut from it, and so isn't independent of that hybrid's."}, {"for": ["1, (*N)₂HfF₂, bond to *N (a back bond)"], "about": "Plane-wave PAW DFT on slabs in VASP 6.6.1, with no zero-point terms. A learned potential proposed the structures, r²SCAN+rVV10 converged them, and any other method is a single point on those. Where 17 saddles from the same search were set against experiments, mostly for small molecules on silicon and metals, r²SCAN+rVV10's energy from the gas was off by 0.38 eV on average (70% of their mean size), and too low in 16. Against seven measured activation energies of eliminations from silanes, halodisilanes and germanes in the gas, r²SCAN+rVV10 with zero-point terms was off by 0.18 eV on average (8%), and missed our mark on the changes between like reactions (0.28 eV off, or about 100% of their mean size). On those molecules ωB97M-V (7%) and CCSD(T) (5%) met our marks. The highest step of one atom's removal didn't predict the measured activation energies of eight whole etches of Si and SiO₂, and missed our mark. Three of those, all by halogens or their atoms, had a stage for which no path to a stable product was found, and the other five were off by 0.8 eV on average (about 80%). These checks, and any counts of repeated searches, are from calculations in our DFT code, another code. The quickest 26 of 28 steps that were searched afresh in both codes had the same sort of outcome, though in one a search found only a part of the path. Their r²SCAN+rVV10 barriers and other energies differed by a mean 0.018 eV (under 2%), and by at most 0.05 eV but for two reaction energies (0.13 and 0.28 eV), whose searches probably found different products. The other 2 weren't compared. RPBE has no dispersion term, so can put a state that dispersion binds, as it does a large adsorbed molecule, far too high. The methods' agreement is therefore also counted without it."}], "members": [{"member": "0, (*N)₂(*NH)HfF, bond to *NH (a back bond)", "note": "Its own record lists a doubt. The bond may stay as a dative one, so this is an addition across it.", "r²SCAN+rVV10": -1.11, "HSE06-D3(BJ)": -0.94, "rev-vdW-DF2": -0.93, "RPBE": -0.33, "ωB97M-V on a cluster": -1.05}, {"member": "1, (*N)₂HfF₂, bond to *N (a back bond)", "note": "Its own record lists a doubt.", "r²SCAN+rVV10": -1.01, "HSE06-D3(BJ)": -0.89, "rev-vdW-DF2": -0.92, "RPBE": -0.65}, {"member": "2, (*N)HfF₃, bond to *N (a back bond)", "note": "Its own record lists a doubt.", "r²SCAN+rVV10": 1.03, "HSE06-D3(BJ)": 1.13, "rev-vdW-DF2": 0.81, "RPBE": 0.01, "ωB97M-V on a cluster": 1.17}], "agreement": {"margin": 0.03, "all methods but RPBE and ωB97M-V on a cluster": {"on_each_member's_sign": {"agree": 3, "disagree": 0}, "on_each_pair's_order": {"agree": 2, "disagree": 0, "too_close_to_tell": 1}}, "all methods": {"on_each_member's_sign": {"agree": 2, "disagree": 0, "too_close_to_tell": 1}, "on_each_pair's_order": {"agree": 2, "disagree": 1}}, "HSE06-D3(BJ) against r²SCAN+rVV10": {"on_each_member's_sign": {"agree": 3, "disagree": 0}, "on_each_pair's_order": {"agree": 3, "disagree": 0}, "mean_difference": 0.13, "mean_absolute_difference_as_percent_of_the_mean_size": 12.4, "mean_absolute_difference_in_changes_between_members_as_percent_of_their_mean_size": 3.3}, "rev-vdW-DF2 against r²SCAN+rVV10": {"on_each_member's_sign": {"agree": 3, "disagree": 0}, "on_each_pair's_order": {"agree": 2, "disagree": 0, "too_close_to_tell": 1}, "mean_difference": 0.0167, "mean_absolute_difference_as_percent_of_the_mean_size": 15.6, "mean_absolute_difference_in_changes_between_members_as_percent_of_their_mean_size": 18.7}, "RPBE against r²SCAN+rVV10": {"on_each_member's_sign": {"agree": 2, "disagree": 0, "too_close_to_tell": 1}, "on_each_pair's_order": {"agree": 2, "disagree": 1}, "mean_difference": 0.04, "mean_absolute_difference_as_percent_of_the_mean_size": 68.6, "mean_absolute_difference_in_changes_between_members_as_percent_of_their_mean_size": 84.1}, "ωB97M-V on a cluster against r²SCAN+rVV10": {"on_each_member's_sign": {"agree": 2, "disagree": 0}, "on_each_pair's_order": {"agree": 1, "disagree": 0}, "mean_difference": 0.1, "mean_absolute_difference_as_percent_of_the_mean_size": 9.3, "mean_absolute_difference_in_changes_between_members_as_percent_of_their_mean_size": 3.7}}}]}